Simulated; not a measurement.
{"formula": "ScPO4", "space_group": "I4_1/amd", "property": "the electronic and static permittivities, Born charges and optical vibrations at Γ", "method": {"name": "the dielectric response, starting from the crystal as relaxed in r²SCAN", "program": "our DFT code", "run_in": "r²SCAN", "as_run": ["Our DFT code calculated the response to a field and the vibrations at Γ by perturbation theory in r²SCAN, for the relaxed crystal."], "by_quantity": ["birefringence: r²SCAN, of the electrons alone, at long wavelengths; in size", "refractive index: r²SCAN, of the electrons alone, at long wavelengths"], "in_general": "Perturbation theory gives the electronic permittivity and, except in most magnets, the Born charges. Where it can't take the ground state's functional, another stands in. Harmonic vibrations give the ions' part. Against measurements, r²SCAN's electronic permittivity was typically 5% off (HSE06's 2%), at worst 31% high or 66% low, and the top frequency 3%. Across 120 crystals, r²SCAN's static permittivity was typically 4% off below 20, and 21% above. Our DFT code gives the electrons' response and force constants. A repeat uses VASP. Our own scripts take slopes where runs give only forces or Berry phases, impose symmetry and sum rules, find the modes, and apply Gonze and Lee's formulas."}, "notes": ["Our DFT code calculated the response to a field and the vibrations at Γ by perturbation theory in r²SCAN, for the relaxed crystal."], "structure": {"origin_choice": 2, "cell": {"a": 6.591, "c": 5.793}, "sites": [["Sc", "4a", 0, 0.75, 0.125], ["P", "4b", 0, 0.25, 0.375], ["O", "16h", 0, 0.0698, 0.2065]], "relaxed_in": "r²SCAN", "starting_structure": "a measured one from the Crystallography Open Database"}, "values": {"electronic_permittivity": 3.55, "static_permittivity": 11.0, "refractive_index": 1.884, "birefringence": 0.128, "lowest_optical_vibration_at_Γ_in_cm⁻¹": 125, "highest_vibration_at_Γ_without_the_longitudinal_shift_in_cm⁻¹": 1081, "highest_vibration_at_Γ_with_the_longitudinal_shift_in_cm⁻¹": 1203}, "notes_on_the_results": {"notes": ["Electronic permittivity ε∞, with the ions held: 3.39 in the plane of a and b and 3.87 along c, with a mean of 3.55. Well below the gap and above the vibrations, the mean gives a refractive index of 1.884, and the birefringence is 0.128, with the higher index for a field along c.", "Born charges in e, as means over directions: Sc +4.00, P +3.90 (principal values +3.48, +3.48 and +4.72), O −1.97 (principal values −2.98, −1.88 and −1.06).", "Static permittivity, with the ions free and the cell held: 10.2 in the plane of a and b and 12.7 along c, with a mean of 11.0. Of the 7.45 that the ions add to the mean, 3.54 comes from the vibration at 273 cm⁻¹ (kinetic energy 65% Sc and 28% O), 2.59 from that at 326 cm⁻¹ (60% Sc and 40% O) and 0.63 from that at 987 cm⁻¹ (59% O and 41% P). The polar vibrations' mean frequency, weighted by what each adds and taken over inverse squares, is 315 cm⁻¹.", "Optical vibrations at Γ, without the longitudinal shift, run from 125 to 1081 cm⁻¹, and number 33. The lowest one's kinetic energy is 100% O, and the highest one's 62% O and 37% P. With the field that a long polar wave brings, the highest frequency in any direction is 1203 cm⁻¹, and that vibration's kinetic energy is 53% O and 46% P."]}, "run_times": {"this_calculation": ["Our DFT code, r²SCAN DFPT Γ-point phonons, permittivity and Born charges with their ground state (12 atoms, 72 k-points, further k-points of its own for the field's response): 12 s on 16 vCPUs (Intel Xeon)."]}}